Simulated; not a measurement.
{"formula": "BiMnIrO6", "space_group": "P4_2nm", "property": "magnetic moments under pressure", "method": {"name": "r²SCAN+U (U = 1.7 eV on Mn), from cells of slightly less and more volume with the shape and atoms relaxed, at 0 K", "program": "dft", "known_error": "In our tests of r²SCAN on three strongly magnetic metals, the net moment's fall with pressure was within 12% of the measured one in two of them, but three times too small in YFe₂, and in 29 crystals whose d ln m/d ln V was 1 or more, another meta-GGA found no magnetic order in half, and typically differed by a factor of two in the rest."}, "notes": ["The values leave out spin–orbit coupling.", "The remaining notes are on the crystal's structure and ground state.", "The magnetic orders were compared without spin–orbit coupling, which is strong on Ir, and can change which is lowest.", "r²SCAN+U can choose the wrong magnetic order, or give one to a crystal that really has none."], "caution": "The crystal's structure or ground state is in some doubt; see the notes after the results.", "values": {"log_moment_slope_with_log_volume": 1.09, "hydrostatic_bulk_modulus_GPa": 150}, "structure": {"cell": {"a": 4.683, "c": 9.727}, "sites": [["Bi", "2a", 0, 0, 0], ["Mn", "2a", 0, 0, 0.3312], ["Ir", "2a", 0, 0, 0.6689], ["O", "4c", 0.1789, 0.1789, 0.5032], ["O", "4c", 0.1971, 0.1971, 0.822], ["O", "4c", 0.2092, 0.2092, 0.1742]], "relaxed_in": "r²SCAN+U (U = 1.7 eV on Mn)", "starting_structure": "a calculated one from the Alexandria database"}, "ground_state": {"method": "r²SCAN+U", "program": "dft", "energy_above_hull_meV_per_atom": 97, "magnetic_order": "antiferromagnetic", "kind_of_order_is_decided_in_this_method": false}, "notes_on_the_results": {"notes": ["With 2% less and more volume (steps of 0.02 in ln V), and the shape and atoms relaxed, in the same magnetic order, the pressure changes by +3.25 and −2.75 GPa, which is a bulk modulus of 150 GPa. Each 1% of volume changes a by 0.42% and c by 0.16%.", "The integral of the spin density's size, which is 0.63 μB per atom, changes by −2.05% when squeezed and by +2.33% when stretched, so d ln m/d ln V is 1.09.", "The remaining notes are on the crystal's structure and ground state.", "The magnetic order is undecided, since the lowest states are too close to rank with confidence.", "The crystal comes out as a metal with its U, which suits insulators: a U favours moments, and an order of charges or orbitals that would open a gap can be missed."]}, "run_times": {"this_property": ["r²SCAN+U relaxation in a fixed cell, 7 runs (36 atoms, 243 k-points, spin-polarised): from 2.1 min (4 steps) to 4.1 min (5 steps) on 16 vCPUs (Intel Xeon), summing to 21 min."]}}